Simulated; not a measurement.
{"material": "amorphous SiO₂/largely crystalline HfO₂ with an oxide layer of 50% Be and 50% In", "family": "dipole layers between amorphous silica and largely crystalline hafnia", "design": {"dopant": "Be", "codopant": "In", "share": 50}, "added_cations_1e14_per_cm2": {"Be": 3.63, "In": 3.63}, "method": "Learned potentials made this structure. NEP89 quenched the two films, and PET-MAD relaxed them, and then, with every mass set to 25 u, melted the middle of the stack at 5000 K, held it at 3200 K for 4.5 ps, cooled it to 1400 K in 9 ps and then to 100 K, and relaxed it. r²SCAN at 500 eV (PAW, Γ point, dipole correction) then relaxed it for up to 12 steps, towards 0.12 eV/Å. Atoms tagged 0 stayed where the potentials put them, and those tagged 2 moved as one body. The undoped stacks' and crystalline oxides' values were calculated beforehand in the DFT code, with the same PAW files. A threshold shift is the vacuum step of a blank, which is the same stack with a layer of HfO₂, less this stack's.", "check_against_measurements": "This method missed its check: for six elements, differences between mean shifts were 0.32 V off, where 0.25 was allowed and predicting no change gives 0.44. That supports a large change's direction, and not its size. The other quantities are unchecked. No measured shift was compared for Be. No measured shift was compared for In.", "limits": "There is no silicon channel, gate metal or fixed charge, and the layer was put at the interface by hand. The potentials have no explicit long-range electrostatics. PET-MAD's energies favour large dipoles more than r²SCAN's do, so it probably exaggerates differences between layers. The slab's free faces can set its gap. The melt's height is fixed by an assumed volume for each oxide, which the added thickness mostly repeats.", "note": "This is one small glass. Its step scatters from glass to glass by 0.6 to 1.2 V, depending on the layer, so only the mean of many is a prediction. A state's shares are as the DFT code divides it among the atoms, and another division would give other shares.", "zero_of_the_shifts": "The blank only adds HfO₂ to HfO₂, which should shift nothing, yet its vacuum step lies 0.26 ± 0.05 V from that of the stack with no layer, for an unknown cause. So the zero of these shifts is unsure by about that much, and those from the blank were mostly more negative than the measured ones. This layer's mean shift is negative from the blank and positive from the stack with no layer, so the calculation doesn't show which way it moves a threshold.", "threshold_shift_of_all_cells_V": {"mean": -0.078, "standard_error": 0.077, "cells": 125, "mean_from_the_stack_with_no_layer": 0.182}, "r2SCAN": {"vacuum_step_hafnia_less_silica_eV": -0.452, "slab_gap_eV": 3.464, "highest_filled_state_shares": {"O": 0.95, "Si": 0.0, "Hf": 0.04, "Be": 0.0, "In": 0.01}, "lowest_empty_state_shares": {"O": 0.55, "Si": 0.05, "Hf": 0.07, "Be": 0.02, "In": 0.31}, "threshold_shift_V": -0.432, "largest_force_left_eV_per_angstrom": 0.088, "dopants": {"Be": {"effective_coordination_number": 3.39, "oxygen_bond_angstrom": 1.606, "share_of_its_oxygens_on_Si": 0.25, "share_of_its_oxygens_on_Hf": 0.75}, "In": {"effective_coordination_number": 4.36, "oxygen_bond_angstrom": 2.109, "share_of_its_oxygens_on_Si": 0.44, "share_of_its_oxygens_on_Hf": 0.69}}, "Si_O_Si_bridges": 41, "oxygens_on_one_Si": 13, "O_O_bonds": 0}, "structure_from_the_learned_potentials": {"cell_angstrom": [10.5, 10.5, 28.0], "elements": "O Si O O O O Si O O O Si O O Si O O Si Si Si O O Si O O O Si Si O Si O O O Si O O Si Si O O Si O Si O Si O O O O Si Si O O Si O O Si O O Si O O O O O O O Si O O O Si O O O Hf O O O O O Hf O O Hf O O Hf O O O Hf O O O Hf O O O Hf O Hf O O O O O O O O O O O Hf O O Hf Hf Hf O O Hf O O Hf Hf Hf Hf Hf Hf Hf O O O Hf Hf Hf O O O O O O Hf O O O O O Be In In O Be O O Be O O In O In Be", "tags": "010010001011001101110100101100110100100110001000000100100001011101101111112212221112112212212112212111222112122222112122222121222111111121111212111111111111111111", "positions_angstrom": [[7.891, 5.193, 6.258], [9.292, 1.711, 10.255], [6.822, 0.282, 7.988], [1.609, 0.13, 7.938], [1.736, 1.663, 10.247], [0.536, 1.276, 5.817], [8.693, 3.921, 6.922], [8.406, 7.182, 7.959], [4.549, 9.671, 12.491], [0.491, 7.145, 7.852], [9.166, 4.61, 10.025], [7.79, 1.922, 9.756], [2.058, 3.404, 5.308], [9.74, 7.282, 8.898], [9.973, 6.008, 9.91], [7.223, 9.174, 9.977], [4.563, 2.6, 8.197], [4.43, 9.009, 13.944], [1.362, 4.243, 13.042], [7.753, 5.012, 10.697], [5.439, 8.671, 7.691], [8.66, 9.327, 10.844], [3.94, 5.146, 5.169], [1.858, 6.798, 5.579], [3.252, 6.013, 10.264], [4.308, 0.776, 5.868], [6.202, 5.318, 10.666], [3.17, 9.343, 14.942], [6.03, 9.64, 8.842], [7.02, 7.79, 5.785], [6.27, 1.194, 11.985], [3.8, 1.487, 11.79], [7.302, 1.797, 8.254], [9.718, 8.608, 9.806], [4.41, 7.724, 5.424], [0.564, 7.515, 6.255], [9.412, 8.234, 13.812], [9.622, 7.086, 5.627], [4.414, 2.258, 5.119], [2.957, 2.5, 10.896], [9.215, 0.359, 11.137], [1.221, 1.483, 8.741], [6.127, 2.892, 8.294], [3.434, 6.524, 5.905], [5.32, 4.146, 11.393], [3.928, 3.719, 7.242], [5.436, 10.142, 5.511], [4.317, 1.161, 7.46], [8.194, 6.815, 6.379], [3.628, 3.622, 5.653], [8.135, 2.38, 6.97], [5.844, 9.078, 14.804], [0.884, 2.815, 6.237], [3.536, 6.479, 7.515], [10.121, 1.357, 8.91], [1.424, 10.497, 6.316], [8.848, 4.271, 8.483], [2.868, 0.084, 5.58], [5.616, 8.594, 6.074], [9.753, 3.226, 10.708], [0.703, 9.109, 5.998], [5.709, 6.569, 11.557], [2.454, 3.769, 11.811], [4.96, 10.302, 9.926], [10.112, 3.799, 6.149], [3.816, 2.901, 9.581], [4.059, 5.971, 8.935], [1.507, 2.741, 7.754], [5.605, 5.594, 9.094], [8.772, 8.651, 12.323], [4.996, 0.375, 11.498], [4.214, 7.366, 13.682], [1.332, 5.578, 17.55], [6.866, 5.791, 16.369], [10.028, 0.57, 21.351], [8.28, 9.954, 21.064], [9.984, 0.691, 19.2], [6.528, 9.632, 22.876], [8.279, 7.23, 20.872], [8.276, 1.98, 20.865], [6.039, 2.835, 13.23], [5.208, 3.864, 17.808], [10.083, 3.152, 19.115], [4.777, 8.484, 22.453], [10.099, 8.564, 18.72], [6.61, 8.788, 18.985], [1.277, 8.486, 22.457], [1.276, 4.707, 21.067], [1.38, 8.24, 16.762], [4.777, 9.954, 21.062], [8.277, 3.231, 22.451], [0.631, 2.939, 16.871], [8.278, 4.705, 21.065], [7.957, 3.713, 17.792], [8.17, 7.576, 18.823], [3.029, 1.939, 22.82], [3.032, 7.19, 22.829], [6.516, 6.201, 19.114], [6.528, 5.819, 21.356], [2.996, 0.71, 19.13], [9.912, 9.591, 16.906], [0.054, 4.956, 12.497], [4.775, 4.706, 21.066], [6.524, 7.191, 22.824], [6.526, 1.939, 22.819], [3.29, 6.089, 19.149], [9.858, 6.034, 19.14], [4.774, 7.231, 20.869], [8.287, 0.44, 17.12], [4.775, 1.98, 20.865], [10.024, 1.938, 22.824], [1.277, 9.955, 21.064], [3.027, 0.57, 21.35], [1.274, 7.233, 20.874], [4.648, 0.592, 17.171], [8.379, 1.923, 18.725], [8.279, 8.483, 22.455], [10.018, 4.542, 17.652], [3.026, 9.632, 22.877], [1.274, 1.982, 20.867], [4.776, 3.231, 22.451], [10.029, 9.63, 22.88], [10.025, 7.188, 22.833], [1.262, 7.305, 18.67], [10.027, 5.821, 21.359], [1.148, 1.846, 18.616], [1.276, 3.233, 22.453], [6.529, 0.568, 21.349], [3.026, 5.821, 21.358], [4.099, 5.625, 12.331], [3.645, 5.992, 15.889], [2.923, 3.621, 15.856], [6.497, 1.314, 19.185], [3.26, 4.726, 17.588], [4.964, 7.669, 18.902], [4.634, 1.997, 18.673], [6.526, 4.379, 22.878], [9.408, 5.32, 15.905], [9.5, 9.419, 14.94], [2.823, 3.137, 18.699], [2.921, 8.596, 18.906], [10.027, 4.378, 22.881], [3.01, 9.753, 17.27], [3.025, 4.379, 22.88], [2.38, 5.408, 13.701], [7.685, 3.731, 13.32], [4.717, 4.433, 13.851], [1.038, 3.126, 14.129], [3.511, 4.687, 14.883], [6.444, 0.257, 16.053], [5.479, 7.022, 15.571], [0.399, 7.589, 13.72], [1.513, 3.08, 15.586], [1.19, 0.274, 17.172], [4.579, 8.246, 17.043], [6.646, 4.566, 17.461], [6.062, 1.792, 14.833], [8.36, 7.032, 14.327], [9.066, 5.042, 13.87], [8.566, 7.817, 16.875], [2.046, 7.366, 14.917], [8.321, 6.545, 15.926]]}, "structure_after_r2SCAN": {"cell_angstrom": [10.5, 10.5, 28.0], "elements": "O Si O O O O Si O O O Si O O Si O O Si Si Si O O Si O O O Si Si O Si O O O Si O O Si Si O O Si O Si O Si O O O O Si Si O O Si O O Si O O Si O O O O O O O Si O O O Si O O O Hf O O O O O Hf O O Hf O O Hf O O O Hf O O O Hf O O O Hf O Hf O O O O O O O O O O O Hf O O Hf Hf Hf O O Hf O O Hf Hf Hf Hf Hf Hf Hf O O O Hf Hf Hf O O O O O O Hf O O O O O Be In In O Be O O Be O O In O In Be", "tags": "010010001011001101110100101100110100100110001000000100100001011101101111112212221112112212212112212111222112122222112122222121222111111121111212111111111111111111", "positions_angstrom": [[7.891, 5.193, 6.258], [9.281, 1.661, 10.226], [6.822, 0.282, 7.988], [1.609, 0.13, 7.938], [1.742, 1.501, 10.252], [0.536, 1.276, 5.817], [8.693, 3.921, 6.922], [8.406, 7.182, 7.959], [4.228, 9.531, 12.298], [0.491, 7.145, 7.852], [9.215, 4.599, 10.042], [7.774, 1.907, 9.76], [2.058, 3.404, 5.308], [9.74, 7.282, 8.898], [9.99, 6.01, 9.87], [7.182, 9.149, 9.936], [4.563, 2.6, 8.197], [4.145, 8.798, 13.722], [1.128, 4.191, 12.759], [7.785, 4.993, 10.706], [5.439, 8.671, 7.691], [8.611, 9.305, 10.784], [3.94, 5.146, 5.169], [1.858, 6.798, 5.579], [3.216, 5.867, 10.172], [4.308, 0.776, 5.868], [6.215, 5.226, 10.63], [2.865, 9.083, 14.693], [6.03, 9.64, 8.842], [7.02, 7.79, 5.785], [6.237, 0.896, 11.967], [3.849, 1.499, 11.795], [7.302, 1.797, 8.254], [9.701, 8.632, 9.758], [4.41, 7.724, 5.424], [0.564, 7.515, 6.255], [9.181, 8.018, 13.645], [9.622, 7.086, 5.627], [4.414, 2.258, 5.119], [2.927, 2.402, 10.855], [9.196, 0.314, 11.108], [1.221, 1.483, 8.741], [6.127, 2.892, 8.294], [3.434, 6.524, 5.905], [5.318, 4.017, 11.246], [3.928, 3.719, 7.242], [5.436, 10.142, 5.511], [4.317, 1.161, 7.46], [8.194, 6.815, 6.379], [3.628, 3.622, 5.653], [8.135, 2.38, 6.97], [5.575, 8.86, 14.532], [0.884, 2.815, 6.237], [3.536, 6.479, 7.515], [10.114, 1.334, 8.877], [1.424, 10.497, 6.316], [8.848, 4.271, 8.483], [2.868, 0.084, 5.58], [5.616, 8.594, 6.074], [9.784, 3.158, 10.643], [0.703, 9.109, 5.998], [5.65, 6.439, 11.525], [2.317, 3.676, 11.652], [4.889, 10.265, 9.856], [10.112, 3.799, 6.149], [3.757, 2.826, 9.545], [4.079, 5.889, 8.883], [1.507, 2.741, 7.754], [5.628, 5.556, 9.052], [8.603, 8.545, 12.191], [4.901, 0.229, 11.447], [3.973, 7.166, 13.437], [1.009, 5.237, 17.189], [6.586, 5.45, 16.0], [9.672, 0.154, 20.987], [7.925, 9.537, 20.7], [9.636, 0.3, 18.782], [6.173, 9.215, 22.512], [7.923, 6.814, 20.508], [7.92, 1.564, 20.501], [5.878, 2.624, 13.089], [4.885, 3.518, 17.453], [9.75, 2.784, 18.779], [4.421, 8.068, 22.089], [9.761, 8.174, 18.436], [6.28, 8.448, 18.699], [0.921, 8.07, 22.093], [0.921, 4.291, 20.703], [1.078, 7.937, 16.504], [4.421, 9.538, 20.697], [7.921, 2.815, 22.087], [0.305, 2.624, 16.51], [7.922, 4.289, 20.7], [7.632, 3.376, 17.42], [7.815, 7.203, 18.486], [2.673, 1.522, 22.456], [2.676, 6.774, 22.465], [6.152, 5.856, 18.732], [6.172, 5.403, 20.991], [2.66, 0.348, 18.775], [9.602, 9.338, 16.735], [-0.126, 4.968, 12.156], [4.419, 4.29, 20.701], [6.168, 6.775, 22.46], [6.171, 1.523, 22.454], [2.913, 5.721, 18.815], [9.515, 5.65, 18.79], [4.418, 6.815, 20.505], [7.956, 0.156, 16.815], [4.419, 1.564, 20.5], [9.668, 1.521, 22.459], [0.921, 9.539, 20.7], [2.671, 0.154, 20.985], [0.918, 6.817, 20.51], [4.29, 0.3, 16.817], [8.029, 1.594, 18.373], [7.923, 8.067, 22.091], [9.683, 4.19, 17.314], [2.67, 9.216, 22.513], [0.918, 1.566, 20.503], [4.42, 2.815, 22.086], [9.673, 9.214, 22.516], [9.669, 6.772, 22.469], [0.943, 6.928, 18.343], [9.671, 5.405, 20.994], [0.817, 1.517, 18.265], [0.92, 2.817, 22.089], [6.173, 0.152, 20.985], [2.67, 5.405, 20.993], [3.988, 5.471, 12.164], [3.413, 5.712, 15.652], [2.584, 3.355, 15.476], [6.15, 0.963, 18.808], [2.942, 4.388, 17.258], [4.633, 7.358, 18.586], [4.304, 1.664, 18.323], [6.171, 3.963, 22.514], [9.14, 5.091, 15.609], [9.244, 9.187, 14.765], [2.486, 2.786, 18.34], [2.607, 8.238, 18.611], [9.671, 3.962, 22.516], [2.684, 9.448, 16.996], [2.669, 3.963, 22.516], [2.172, 5.27, 13.473], [7.567, 3.442, 13.137], [4.509, 4.21, 13.651], [0.608, 3.102, 13.802], [3.262, 4.455, 14.617], [6.135, -0.019, 15.796], [5.237, 6.773, 15.31], [0.155, 7.366, 13.522], [1.153, 2.879, 15.233], [0.881, -0.026, 16.838], [4.29, 7.982, 16.733], [6.321, 4.211, 17.062], [5.826, 1.637, 14.714], [8.107, 6.797, 14.039], [8.9, 4.833, 13.576], [8.168, 7.542, 16.563], [1.786, 7.104, 14.702], [8.019, 6.266, 15.617]]}, "run_times": ["melt and quench of 2 cells with the learned potential PET-MAD, 64 runs (162 atoms): 2,107 to 5,176 s each on 4 vCPUs (AMD EPYC, Intel Xeon).", "r²SCAN relaxation, 128 runs (162 atoms): 114 to 849 s each on 16 vCPUs (AMD EPYC, Intel Xeon).", "HSE06 single point, 4 runs (162 atoms): 663 to 802 s each on 16 vCPUs (Intel Xeon)."]}